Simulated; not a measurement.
{"formula": "ZnNiPt2O6", "space_group": "Cmmm", "property": "refractive index and optical absorption", "method": {"name": "r²SCAN+U by independent particles, moved to HSE06's gap, without excitons, local fields, phonons or spin–orbit coupling", "program": "dft"}, "notes": ["If p, d or f levels of Pt form a band edge, spin–orbit coupling mixes them, which can brighten a weak or forbidden transition, though not one that parity forbids, and can shrink the spread between polarisations.", "The onsets share the error of HSE06's gap. In our tests on eight compounds of Cr, Fe, Co or Ni without moments, HSE06's gap was always wider than the measured one, by 0.5 to 2.3 eV, about as much as it lay above plain r²SCAN's.", "Coordinates of k are in the reciprocal axes of the conventional cell.", "The remaining notes are on the crystal's structure and ground state.", "In a compound of low-spin Fe, Co or Ni without moments, the gap in r²SCAN+U can be too wide as well as too narrow."], "caution": "Some of these results are doubtful; see the notes after them.", "structure": {"cell": {"a": 6.932, "b": 9.758, "c": 3.136}, "sites": [["Zn", "2a", 0, 0, 0], ["Ni", "2b", 0.5, 0, 0], ["Pt", "4f", 0.25, 0.25, 0.5], ["O", "4j", 0, 0.1448, 0.5], ["O", "8p", 0.1971, 0.3739, 0]], "relaxed_in": "r²SCAN+U (U = 2.4 eV on Ni)", "starting_structure": "a calculated one, made by putting other elements into a structure from the Materials Project or the Crystallography Open Database and relaxing it with the learned potential PET-OMat"}, "values": {"refractive_index_at_long_wavelengths": 2.65, "electronic_permittivity": 7.0, "refractive_index_at_589_nm": 2.83, "refractive_index_at_589_nm_by_polarisation": {"along a": 2.74, "along b": 2.85, "along c": 2.9}, "birefringence_at_long_wavelengths": 0.107, "birefringence_at_589_nm": 0.157, "abbe_number": 10, "onset_of_direct_absorption_at_1_per_μm_eV": 3.04, "onset_above_band_gap_eV": 0.49, "onset_of_direct_absorption_at_10_per_μm_eV": 3.29, "direct_absorption_at_589_nm_per_μm": 0, "efficiency_of_an_ideal_solar_cell_0.5_μm_thick_by_direct_absorption_percent": 4.3}, "ground_state": {"method": "r²SCAN+U", "program": "dft", "energy_above_hull_meV_per_atom": 51, "magnetic_order": "none"}, "notes_on_the_results": {"notes": ["The shift to HSE06's gap, of 1.20 eV, is probably set by d or f levels. It would then be false for the other transitions, and this spectrum far from the real one.", "Every transition is moved up by 1.20 eV, which makes the least direct gap 2.78 eV, as in HSE06. The band gap in HSE06 is 2.55 eV, and without phonons nothing is absorbed between the two.", "The transition across r²SCAN+U's least direct gap, at a point near k = (0, 0.74, 0.5), is forbidden or nearly so: its Kane energy 2|p|²/m is under 0.01 eV. No transition at that point up to 3.0 eV higher has a mean Kane energy of 1 eV.", "Some polarisation reaches 1 per μm at 2.91 eV, and at 3.31 eV all of them do, a spread of 0.40 eV. By axis, it is first reached at 3.31 eV along a, 3.24 eV along b and 2.91 eV along c.", "Up to 10 eV, the mean ε₂, smoothed by 0.1 eV, has peaks of 9.4 at 5.2 eV and 7.2 at 7.4 eV.", "Sunlight (AM1.5G) offers 5.6 mA/cm² above the band gap of 2.55 eV, of which a film 500 nm thick on a mirror, with no reflection at its front, absorbs 2.1 by direct transitions. With only the radiative loss of a perfect absorber with that gap, a film's efficiency would be 4.3%.", "If this gap lies between the filled and the empty d levels of Ni, HSE06 may overstate it, since in pyrite it sets such levels over 1 eV farther apart than GW does (Zhang and Jiang, 2021, Front. Chem. 9, 747972). The onsets would then be too high, and the index too low."], "on_the_method": {"known_error": "In our test on pyrite, in which so large a shift was set by d levels, this method put the edge of absorption over 1 eV too high."}}, "run_times": {"this_property": ["HSE06 single point with band energies (10 atoms, 150 k-points, bands at 6 k-points): 21 s on 16 vCPUs (AMD EPYC).", "r²SCAN+U single point with independent-particle optics, 2 runs (10 atoms, 384 k-points): 23 s (1 k-point for the optics, 29 empty bands) and 3.4 min (41 empty bands, k·p interpolation between the k-points) on 4 vCPUs (AMD EPYC).", "Together these used 21 vCPU-minutes."]}}